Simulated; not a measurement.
{"formula": "SnO2", "space_group": "P4_2/mnm", "property": "the electronic and static permittivities, Born charges and optical vibrations at Γ", "method": {"name": "the dielectric response, starting from the crystal as relaxed in HSE06", "program": "our DFT code", "run_in": "HSE06", "as_run": ["Our DFT code calculated the response to a field and the vibrations at Γ by perturbation theory in HSE06, for the relaxed crystal."], "by_quantity": ["birefringence: HSE06, of the electrons alone, at long wavelengths; in size", "refractive index: HSE06, of the electrons alone, at long wavelengths"], "in_general": "Perturbation theory gives the electronic permittivity and, except in most magnets, the Born charges. Where it can't take the ground state's functional, another stands in. Harmonic vibrations give the ions' part. Against measurements, r²SCAN's electronic permittivity was typically 5% off (HSE06's 2%), at worst 31% high or 66% low, and the top frequency 3%. Across 120 crystals, r²SCAN's static permittivity was typically 4% off below 20, and 21% above. Our DFT code gives the electrons' response and force constants. A repeat uses VASP. Our own scripts take slopes where runs give only forces or Berry phases, impose symmetry and sum rules, find the modes, and apply Gonze and Lee's formulas."}, "notes": ["Our DFT code calculated the response to a field and the vibrations at Γ by perturbation theory in HSE06, for the relaxed crystal."], "structure": {"cell": {"a": 4.755, "c": 3.189}, "sites": [["Sn", "2a", 0, 0, 0], ["O", "4f", 0.3061, 0.3061, 0]], "relaxed_in": "HSE06", "starting_structure": "a measured one from the Crystallography Open Database"}, "values": {"electronic_permittivity": 3.89, "static_permittivity": 11.0, "refractive_index": 1.972, "birefringence": 0.093, "lowest_optical_vibration_at_Γ_in_cm⁻¹": 129, "highest_vibration_at_Γ_without_the_longitudinal_shift_in_cm⁻¹": 776, "highest_vibration_at_Γ_with_the_longitudinal_shift_in_cm⁻¹": 776}, "notes_on_the_results": {"notes": ["Electronic permittivity ε∞, with the ions held: 3.77 in the plane of a and b and 4.14 along c, with a mean of 3.89. Well below the gap and above the vibrations, the mean gives a refractive index of 1.972, and the birefringence is 0.093, with the higher index for a field along c.", "Born charges in e, as means over directions: Sn +4.31 (principal values +3.75, +4.56 and +4.61), O −2.15 (principal values −2.81, −2.28 and −1.37).", "Static permittivity, with the ions free and the cell held: 11.8 in the plane of a and b and 9.42 along c, with a mean of 11.0. Of the 7.11 that the ions add to the mean, 3.14 comes from the vibration at 249 cm⁻¹ (kinetic energy 72% O and 28% Sn), 1.76 from that at 462 cm⁻¹ (79% O and 21% Sn) and 1.14 from that at 599 cm⁻¹ (93% O). The polar vibrations' mean frequency, weighted by what each adds and taken over inverse squares, is 307 cm⁻¹.", "Optical vibrations at Γ, without the longitudinal shift, in cm⁻¹: 129, 153, 249* (×2), 285* (×2), 385, 462*, 467 (×2), 567, 599* (×2), 623, 776. Those marked * are infrared-active. The lowest one's kinetic energy is 100% O, and the highest one's 100% O. With the field that a long polar wave brings, the polar vibrations reach 754 cm⁻¹ at most, so the highest frequency is still the 776 of one that isn't polar."]}, "run_times": {"this_calculation": ["Our DFT code, HSE06 DFPT Γ-point phonons with their ground state (6 atoms, 250 k-points): 5.7 min on 16 vCPUs (Intel Xeon).", "Our DFT code, HSE06 single point (6 atoms, 54 k-points): 5 s on 16 vCPUs (Intel Xeon).", "Our DFT code, HSE06 DFPT permittivity and Born charges with their ground state (6 atoms, 54 k-points, 360-point k-mesh for the field's response in a reduced basis, 4×4×4 k-mesh for the exact exchange in that response): 8.2 min on 32 vCPUs (Intel Xeon).", "Together these used 5.9 vCPU-hours."]}}